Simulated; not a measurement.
{"formula": "Au6Al2Sn", "space_group": "C2/m", "property": "Mössbauer parameters", "of": {"nucleus": "119Sn"}, "method": {"name": "r²SCAN", "program": "dft", "known_error": "In our tests its isomer shifts missed 27 measured ones by 0.12 mm/s on average, and its splittings were typically a quarter off, and too large for tin(II)."}, "notes": ["The parameters are for atoms at rest. Velocities are for the γ ray of 23.87 keV. The splitting has the sign of eQVzz, for the excited level's tabulated quadrupole moment Q of −132 mb (Stone, IAEA, INDC(NDS)-0833, 2021).", "The isomer shift is against CaSnO₃ or SnO₂, from the density at the nucleus by a straight line that is fitted to the measured shifts of 27 sites. How well it ranks similar crystals hasn't been tested.", "Spin–orbit coupling is left out, which can move the gradients at and beside Au and Sn. In our tests it moved some heavy elements' by next to nothing, and Bi's in Bi₂Se₃ by over half."], "values": {"sites": {"Sn": {"isomer_shift_mm_per_s": 2.14, "quadrupole_splitting_mm_per_s": -1.39, "Vzz_1e21_V_per_m2": 16.7, "asymmetry": 0.0, "Vzz_axis": "at 69° to its shortest bond (to Au)"}}}, "structure": {"cell": {"a": 8.234, "b": 4.578, "c": 9.155, "beta": 98.8}, "sites": [["Au", "4i", 0.0958, 0, 0.7066], ["Au", "4i", 0.3427, 0, 0.0935], ["Au", "4i", 0.4094, 0, 0.6255], ["Al", "4i", 0.2434, 0, 0.361], ["Sn", "2a", 0, 0, 0]], "relaxed_in": "r²SCAN", "starting_structure": "a calculated one from the Alexandria database"}, "ground_state": {"method": "r²SCAN", "program": "dft", "energy_above_hull_meV_per_atom": 53, "magnetic_order": "none"}, "notes_on_the_results": {"notes": ["By Löwdin's projections, Sn's valence shell holds 1.65 s and 2.86 p electrons, of which the p orbital along the axis of Vzz holds 0.78 electrons, and the two across it 1.04 each on average. These counts move charge from anions to cations, so they compare only between sites with like neighbours, and to about 0.03 electron. In our tests such counts followed large changes of a gradient, but not always those of about 10%. In a few test crystals an s electron was worth about +3.6 mm/s of shift, and a p electron −0.4."]}, "run_times": {"this_property": ["r²SCAN single point with electric field gradients, 2 runs (9 atoms): 17 s (1,176 k-points) and 34 s (2,400 k-points) on 16 vCPUs (AMD EPYC).", "r²SCAN single point (9 atoms, 576 k-points): 16 s on 16 vCPUs (AMD EPYC).", "Together these used 18 vCPU-minutes."]}}